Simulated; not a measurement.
{"formula": "CoZnGa", "space_group": "Pmmm", "property": "magnetic moments under pressure", "method": {"name": "r²SCAN, from cells of slightly less and more volume with the shape and atoms relaxed, at 0 K", "program": "dft", "known_error": "In our tests of r²SCAN on three strongly magnetic metals, the net moment's fall with pressure was within 12% of the measured one in two of them, but three times too small in YFe₂, and in 29 crystals whose d ln m/d ln V was 1 or more, another meta-GGA found no magnetic order in half, and typically differed by a factor of two in the rest."}, "notes": ["The remaining notes are on the crystal's structure and ground state.", "r²SCAN can give a metal moments that are too large, or that the real one lacks, and can choose the wrong order."], "structure": {"cell": {"a": 2.63, "b": 3.994, "c": 4.197}, "sites": [["Co", "1a", 0, 0, 0], ["Zn", "1d", 0.5, 0, 0.5], ["Ga", "1f", 0.5, 0.5, 0]], "relaxed_in": "r²SCAN", "starting_structure": "a calculated one from the Alexandria database"}, "values": {"log_moment_slope_with_log_volume": 3.31, "hydrostatic_bulk_modulus_GPa": 110}, "ground_state": {"method": "r²SCAN", "program": "dft", "energy_above_hull_meV_per_atom": 0, "magnetic_order": "antiferromagnetic"}, "notes_on_the_results": {"notes": ["With 2% less and more volume (steps of 0.02 in ln V), and the shape and atoms relaxed, in the same magnetic order, the pressure changes by +2.29 and −2.10 GPa, which is a bulk modulus of 110 GPa. Each 1% of volume changes a by 0.24%, b by 0.30% and c by 0.46%.", "The integral of the spin density's size, which is 0.47 μB per atom, changes by −7.06% when squeezed and by +6.19% when stretched, so d ln m/d ln V is 3.31."]}, "run_times": {"this_property": ["r²SCAN relaxation in a fixed cell, 6 runs (6 atoms, 1,215 k-points, spin-polarised, 1 step): 10 to 16 s each on 16 vCPUs (AMD EPYC), summing to 71 s."]}}